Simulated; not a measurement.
{"formula": "MoFe6Al5", "space_group": "Immm", "property": "magnetic moments under pressure", "method": {"name": "r²SCAN, from cells of slightly less and more volume with the shape and atoms relaxed, at 0 K", "program": "dft", "known_error": "In our tests of r²SCAN on three strongly magnetic metals, the net moment's fall with pressure was within 12% of the measured one in two of them, but three times too small in YFe₂, and in 29 crystals whose d ln m/d ln V was 1 or more, another meta-GGA found no magnetic order in half, and typically differed by a factor of two in the rest."}, "notes": ["The remaining notes are on the crystal's structure and ground state.", "r²SCAN puts the magnetic metals Cr, Fe and Co too low in energy beside many of their compounds, so one that has been made can seem unstable, most of all where that element is among its competing phases.", "r²SCAN can give a metal moments that are too large, or that the real one lacks, and can choose the wrong order."], "caution": "The crystal's structure or ground state is in some doubt; see the notes after the results.", "values": {"log_moment_slope_with_log_volume": 2.06, "hydrostatic_bulk_modulus_GPa": 120}, "structure": {"cell": {"a": 4.27, "b": 5.579, "c": 12.772}, "sites": [["Mo", "2a", 0, 0, 0], ["Fe", "4h", 0, 0.2392, 0.5], ["Fe", "8l", 0, 0.2586, 0.1655], ["Al", "2d", 0.5, 0, 0.5], ["Al", "4i", 0, 0, 0.3277], ["Al", "4j", 0.5, 0, 0.1644]], "relaxed_in": "r²SCAN", "starting_structure": "a calculated one from the Alexandria database"}, "ground_state": {"method": "r²SCAN", "program": "dft", "energy_above_hull_meV_per_atom": 116, "magnetic_order": "antiferromagnetic"}, "notes_on_the_results": {"notes": ["With 2% less and more volume (steps of 0.02 in ln V), and the shape and atoms relaxed, in the same magnetic order, the pressure changes by +2.44 and −2.35 GPa, which is a bulk modulus of 120 GPa. Each 1% of volume changes a by 0.36%, b by 0.25% and c by 0.39%.", "The integral of the spin density's size, which is 1.23 μB per atom, changes by −4.43% when squeezed and by +3.82% when stretched, so d ln m/d ln V is 2.06.", "The remaining notes are on the crystal's structure and ground state.", "Another structure of this formula, one from Alexandria in space group C2/m, lies 8 meV per atom below the crystal.", "In its magnetic order, a distortion strains the crystal by up to 2.1% and shifts atoms by up to 0.02 Å, which is averaged out in the structure that is given."]}, "run_times": {"this_property": ["r²SCAN relaxation in a fixed cell, 9 runs (24 atoms, 288 k-points, spin-polarised): from 71 s (2 steps) to 3.2 min (4 steps) on 16 vCPUs (AMD EPYC), summing to 16 min."]}}